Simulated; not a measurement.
{"formula": "Fr2NpO2Br4", "space_group": "P2_1/c", "property": "electric field gradients and quadrupole couplings", "method": {"name": "r²SCAN+U (U = 1 eV on Np)", "program": "dft", "known_error": "In our tests on 74 crystals, none a known magnet or with a U, 83 quadrupole couplings lay typically 10% from the measured ones, but small ones can be far off, and in four salts with nearly degenerate d orbitals Fe's Mössbauer splittings were mostly 1.6 to 3 times too large."}, "notes": ["The gradients are for atoms at rest. Vzz is the tensor's principal value of largest size. A coupling is the size of eQVzz/h, for the isotope's tabulated quadrupole moment Q (Stone, IAEA, INDC(NDS)-0833, 2021). A site's number counts its element's sites in the structure's order.", "Spin–orbit coupling is left out, which can move the gradients at and beside Np. In our tests it moved some heavy elements' by next to nothing, and Bi's in Bi₂Se₃ by over half.", "We haven't compared a gradient at Fr with measurement, so the known error doesn't cover it.", "The gradients are those of the magnetic state, whose order, uneven filling of the orbitals or slight distortion can give a site a gradient or an asymmetry that the structure's symmetry forbids. Where it makes a site's atoms differ, the largest is given. An NQR line leaves out the hyperfine field of that order, which would split it.", "The remaining notes are on the crystal's structure and ground state.", "Nearly all the compounds of Fr from which the hull is built are copies of like elements' compounds, so a missing competing phase is likelier than usual.", "The ground state's moments on neptunium are the spins alone, without the orbital moments that spin–orbit coupling brings. The real moments on neptunium, and their order, may be quite different, or they may vanish.", "With spin–orbit coupling a gap in r²SCAN+U is usually too narrow, so it needn't be nearer the real one than the gap without.", "r²SCAN+U can choose the wrong magnetic order, or give one to a crystal that really has none."], "caution": "The crystal's structure or ground state is in some doubt; see the notes after the results.", "values": {"sites": {"Fr": {"Vzz_1e21_V_per_m2": 3.32, "asymmetry": 0.49}, "Np": {"Vzz_1e21_V_per_m2": null}, "O": {"Vzz_1e21_V_per_m2": 1.95, "asymmetry": 0.25, "isotope": "17O", "quadrupole_coupling_size_MHz": 1.21, "highest_NQR_line_MHz": 0.357}, "Br1": {"Vzz_1e21_V_per_m2": 12.9, "asymmetry": 0.52, "Vzz_axis": "towards a neighbouring Np", "isotope": "79Br", "quadrupole_coupling_size_MHz": 96.5, "highest_NQR_line_MHz": 50.4}, "Br2": {"Vzz_1e21_V_per_m2": 14.1, "asymmetry": 0.79, "Vzz_axis": "towards a neighbouring Np", "isotope": "79Br", "quadrupole_coupling_size_MHz": 105, "highest_NQR_line_MHz": 57.9}}}, "structure": {"cell": {"a": 6.602, "b": 9.966, "c": 10.144, "beta": 105.02}, "sites": [["Fr", "4e", 0.3197, 0.117, 0.6623], ["Np", "2a", 0, 0, 0], ["O", "4e", 0.2002, 0.0979, 0.964], ["Br", "4e", 0.1596, 0.0565, 0.2806], ["Br", "4e", 0.2532, 0.7312, 0.5247]], "relaxed_in": "r²SCAN+U (U = 1 eV on Np)", "starting_structure": "a guess, made by putting other elements into another crystal's structure, with its cell estimated from like compounds, by learned potentials and a fit to DFT's volumes"}, "ground_state": {"method": "r²SCAN+U", "program": "dft", "energy_above_hull_meV_per_atom": 17, "magnetic_order": "antiferromagnetic", "kind_of_order_is_decided_in_this_method": false}, "notes_on_the_results": {"notes": ["In 10²¹ V/m², Vzz comes out as +76.9 (asymmetry 0.04) at Np. That isn't given as a value, since the f shell may be partly filled, and this calculation can't be relied on for which of its orbitals are filled.", "By Löwdin's projections, Br1's p orbital along the axis of Vzz holds 1.73 electrons, and the two across it 1.88 each on average; Br2's p orbital along the axis of Vzz holds 1.72 electrons, and the two across it 1.87 each on average. These counts move charge from anions to cations, so they compare only between sites with like neighbours, and to about 0.03 electron. In our tests an imbalance of under 0.2 electron followed the gradient poorly.", "The remaining notes are on the crystal's structure and ground state.", "The magnetic order is undecided, since the lowest states are too close to rank with confidence.", "The gap depends on the order: in r²SCAN+U and on the same k-points, another state, with a net moment of 1.0 μB per formula unit, has a gap that is 0.05 eV narrower.", "The electrons with a U may settle in several states, and this is the lowest that a search found in this cell."]}, "run_times": {"this_property": ["r²SCAN+U single point with electric field gradients (18 atoms, 60 k-points, spin-polarised): 40 s on 16 vCPUs (AMD EPYC).", "r²SCAN+U single point (18 atoms, 60 k-points, spin-polarised): 1.9 min on 16 vCPUs (Intel Xeon).", "Together these used 41 vCPU-minutes."]}}